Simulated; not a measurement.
{"formula": "Sb2Te3", "space_group": "R-3m", "property": "the gap in a hybrid made for molecules, with unscreened exchange at long range", "method": {"name": "a long-range corrected hybrid, starting from the crystal as relaxed in r²SCAN+rVV10", "program": "dft", "settings": {"hybrid": "CAM-B3LYP"}, "run_in": "CAM-B3LYP", "as_run": ["The DFT code calculated the crystal as relaxed in r²SCAN+rVV10, with no atom moved, in CAM-B3LYP, which has 19% exact exchange at short range and 65% at long range, with parameters fitted to molecules."], "in_general": "CAM-B3LYP (Yanai et al., 2004) and LC-ωPBE (Vydrov and Scuseria, 2006) lack a crystal's screening. Spin–orbit coupling and zero-point motion are left out. Allowing for those, in our tests CAM-B3LYP's gaps were 1 to 3 eV too wide in semiconductors and main-group oxides, and LC-ωPBE's 4 to 5, reaching 5 and 7 with partly filled d shells. CAM-B3LYP was within about 1 eV in alkali halides and alkaline-earth fluorides. The DFT code gives the levels and the moments. Our own scripts find the band edges, taking levels between the k-mesh's points from a like hybrid of shorter range.", "caveats": ["Spin–orbit coupling, which is left out, may narrow this gap. In our tests on 257 tellurides, pooled over methods from PBE and r²SCAN to hybrids and G₀W₀, it took 0.2 eV off the gap in the median, and up to 0.6."]}, "notes": ["The DFT code calculated the crystal as relaxed in r²SCAN+rVV10, with no atom moved, in CAM-B3LYP, which has 19% exact exchange at short range and 65% at long range, with parameters fitted to molecules."], "structure": {"cell": {"a": 4.284, "c": 31}, "sites": [["Sb", "6c", 0, 0, 0.3971], ["Te", "3a", 0, 0, 0], ["Te", "6c", 0, 0, 0.2148]], "relaxed_in": "r²SCAN+rVV10", "starting_structure": "a measured one from the Crystallography Open Database"}, "values": {"band_gap_by_CAM-B3LYP_in_eV": 2.26}, "notes_on_the_results": {"notes": ["Band gap (CAM-B3LYP): 2.26 eV, direct, at Γ. The conduction bands are as low at a point near k = (0, 0.07, 1.04), to within 0.01 eV. Spin–orbit coupling, which is left out, may narrow this gap. In our tests on 257 tellurides, pooled over methods from PBE and r²SCAN to hybrids and G₀W₀, it took 0.2 eV off the gap in the median, and up to 0.6. r²SCAN+rVV10's own gap is 0.29 eV, and direct. Here k is in the reciprocal axes of the conventional cell."]}, "run_times": {"this_calculation": ["CAM-B3LYP single point (5 atoms, 100 k-points): 20 s on 16 vCPUs (Intel Xeon).", "The DFT code, double-range-separated hybrid single point with band energies, 2 runs (5 atoms, 100 k-points): 52 s (bands at 8 k-points) and 4.3 min (bands at 3 k-points) on 16 vCPUs.", "Together these used 89 vCPU-minutes."]}}